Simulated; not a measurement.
{"series": "A free film of polar orthorhombic (Pca2₁) HfO2 with (011) faces, 8 layers of cations thick, at +3% biaxial strain", "what_changes": "what cancels the polarisation's bound charge", "about": "These values are gathered from the members' own records, and the series may have further members that aren't given here. A pair of members is compared in the methods that have both. The methods disagree on it if two put it in opposite orders, each by more than any stated margin, and it's otherwise too close to tell if one is within that margin. Signs are counted likewise. A percentage is null where the mean size is within the margin. Agreement between methods doesn't show that they're right.", "quantities": [{"quantity": "the film's gap, in eV", "methods_and_checks": [{"for": ["nothing"], "about": "Single points, in VASP unless another code is named, on r²SCAN+rVV10 structures that the learned potential PET-MAD searched, at 0 K with static nuclei. One-shot HSE06 is HSE06's energy and levels on r²SCAN+rVV10's orbitals, without self-consistency. The crystals' ionisation energies in HSE06, one-shot or self-consistent, against 9 from photoemission on oxides and GaN: 7% off on average (our mark is 10%), and 3 are too large in size; the changes between them are 71% off (mark 50%), and 24 of 27 go the right way. This missed our marks. A search with twice the effort, from another seed, found a lower form, by over 0.02 J/m², in 0 of 40 bare films that keep their phase. The largest gain was 0.00 J/m², or 0% of their mean surface energy. The records give the forms so found, but a film with no such start may have missed as much. One-shot gaps are wider than self-consistent ones by 10% in TiO2, 32% in CeO2, and within 5% of them in our other compounds that had both."}, {"for": ["1 × (OH⁻ added on the polarisation's positive face and H⁺ added on its negative one)"], "about": "Single points, in VASP unless another code is named, on r²SCAN+rVV10 structures that the learned potential PET-MAD searched, at 0 K with static nuclei. One-shot HSE06 is HSE06's energy and levels on r²SCAN+rVV10's orbitals, without self-consistency. The crystals' ionisation energies in HSE06, one-shot or self-consistent, against 9 from photoemission on oxides and GaN: 7% off on average (our mark is 10%), and 3 are too large in size; the changes between them are 71% off (mark 50%), and 24 of 27 go the right way. This missed our marks. A search with twice the effort, from another seed, found a lower form, by over 0.02 J/m², in 3 of 34 films with an ending or moved ions that keep their phase. The largest gain was 0.09 J/m², or 8% of their mean surface energy. The records give the forms so found, but a film with no such start may have missed as much. With hydrogen on the faces, the levels depend on which of several nearly tied arrangements is lowest. In 33 of our first 94 watered films with several forms, those within 0.1 eV of each other differed by over 0.5 eV in the vacuum's step, and by up to 1.9 eV, or 30% of an ionisation energy. One-shot gaps are wider than self-consistent ones by 10% in TiO2, 32% in CeO2, and within 5% of them in our other compounds that had both."}], "members": [{"member": "nothing", "note": "It has left its phase, as it was cut.", "r²SCAN+rVV10": 4.51, "one-shot HSE06": 5.58, "HSE06": 5.43}, {"member": "1 × (OH⁻ added on the polarisation's positive face and H⁺ added on its negative one)", "r²SCAN+rVV10": 3.68, "one-shot HSE06": 4.69, "HSE06": 4.44}], "agreement": {"margin": 0.05, "all methods": {"on_each_member's_sign": {"agree": 2, "disagree": 0}, "on_each_pair's_order": {"agree": 1, "disagree": 0}}, "one-shot HSE06 against r²SCAN+rVV10": {"on_each_member's_sign": {"agree": 2, "disagree": 0}, "on_each_pair's_order": {"agree": 1, "disagree": 0}, "mean_difference": 1.04, "mean_absolute_difference_as_percent_of_the_mean_size": 25.4, "mean_absolute_difference_in_changes_between_members_as_percent_of_their_mean_size": 7.2}, "HSE06 against r²SCAN+rVV10": {"on_each_member's_sign": {"agree": 2, "disagree": 0}, "on_each_pair's_order": {"agree": 1, "disagree": 0}, "mean_difference": 0.84, "mean_absolute_difference_as_percent_of_the_mean_size": 20.5, "mean_absolute_difference_in_changes_between_members_as_percent_of_their_mean_size": 19.3}}}, {"quantity": "the vacuum's level beside the polarisation's negative face, over that beside its positive one, in eV", "methods_and_checks": [{"for": ["nothing"], "about": "Single points, in VASP unless another code is named, on r²SCAN+rVV10 structures that the learned potential PET-MAD searched, at 0 K with static nuclei. One-shot HSE06 is HSE06's energy and levels on r²SCAN+rVV10's orbitals, without self-consistency. It hasn't been checked against measurements. A search with twice the effort, from another seed, found a lower form, by over 0.02 J/m², in 0 of 40 bare films that keep their phase. The largest gain was 0.00 J/m², or 0% of their mean surface energy. The records give the forms so found, but a film with no such start may have missed as much."}, {"for": ["1 × (OH⁻ added on the polarisation's positive face and H⁺ added on its negative one)"], "about": "Single points, in VASP unless another code is named, on r²SCAN+rVV10 structures that the learned potential PET-MAD searched, at 0 K with static nuclei. One-shot HSE06 is HSE06's energy and levels on r²SCAN+rVV10's orbitals, without self-consistency. It hasn't been checked against measurements. A search with twice the effort, from another seed, found a lower form, by over 0.02 J/m², in 3 of 34 films with an ending or moved ions that keep their phase. The largest gain was 0.09 J/m², or 8% of their mean surface energy. The records give the forms so found, but a film with no such start may have missed as much. With hydrogen on the faces, the levels depend on which of several nearly tied arrangements is lowest. In 33 of our first 94 watered films with several forms, those within 0.1 eV of each other differed by over 0.5 eV in the vacuum's step, and by up to 1.9 eV, or 30% of an ionisation energy."}], "members": [{"member": "nothing", "note": "It has left its phase, as it was cut.", "r²SCAN+rVV10": 0.0, "r²SCAN": 0.0, "PBEsol": 0.0, "LDA": 0.0}, {"member": "1 × (OH⁻ added on the polarisation's positive face and H⁺ added on its negative one)", "r²SCAN+rVV10": -1.8, "r²SCAN": -1.81, "PBEsol": -1.64, "LDA": -1.58}], "agreement": {"margin": 0.05, "all methods": {"on_each_member's_sign": {"agree": 1, "disagree": 0, "too_close_to_tell": 1}, "on_each_pair's_order": {"agree": 1, "disagree": 0}}, "r²SCAN against r²SCAN+rVV10": {"on_each_member's_sign": {"agree": 1, "disagree": 0, "too_close_to_tell": 1}, "on_each_pair's_order": {"agree": 1, "disagree": 0}, "mean_difference": -0.005, "mean_absolute_difference_as_percent_of_the_mean_size": 0.6, "mean_absolute_difference_in_changes_between_members_as_percent_of_their_mean_size": 0.6}, "PBEsol against r²SCAN+rVV10": {"on_each_member's_sign": {"agree": 1, "disagree": 0, "too_close_to_tell": 1}, "on_each_pair's_order": {"agree": 1, "disagree": 0}, "mean_difference": 0.08, "mean_absolute_difference_as_percent_of_the_mean_size": 8.9, "mean_absolute_difference_in_changes_between_members_as_percent_of_their_mean_size": 8.9}, "LDA against r²SCAN+rVV10": {"on_each_member's_sign": {"agree": 1, "disagree": 0, "too_close_to_tell": 1}, "on_each_pair's_order": {"agree": 1, "disagree": 0}, "mean_difference": 0.11, "mean_absolute_difference_as_percent_of_the_mean_size": 12.2, "mean_absolute_difference_in_changes_between_members_as_percent_of_their_mean_size": 12.2}}}]}